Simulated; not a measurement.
{"formula": "La4Ir2Cu", "space_group": "C2/m", "property": "relaxed structure and formation energy", "method": {"name": "r²SCAN", "program": "our DFT code", "known_error": "On alloys and other crystals with few anions or none in our tests, it missed measured formation enthalpies by 0.05 eV per atom and volumes by 1.5% on average. Its competing phases and elements may have used any of our builds. Put on one zero, their energies agreed within 0.13 meV per atom in nine of ten, but about one magnetic run in fifty ended in another state."}, "notes": ["A learned potential took the relaxation's first steps, and DFT finished it. No distortion of lower symmetry was looked for, except any that an order of spins or orbitals brings, so the crystal may be unstable against one.", "The values with spin–orbit coupling rest on a further run, with no atom moved. All the others leave it out. In our tests on six compounds, our DFT code and VASP differed by 0.01 eV per atom on average in the coupling's effect on the formation energy.", "The hull is built from a list of measured and predicted phases of these elements, in the same method. Most of those were relaxed by a learned potential and then loosely by DFT, which in a few left the potential's cell as it was.", "In our tests the cohesive energies of 22 transition metals missed by 0.4 eV per atom on average, and a compound carries its elements' errors in proportion.", "The states at the Fermi level are averaged over about 0.1 eV.", "A label such as La1 counts that element's sites, in the structure's order.", "The formation energy is relative to double hcp La, fcc Ir and fcc Cu.", "Our list of phases has no other structure of this formula, so none was compared."], "values": {"formation_energy_eV_per_atom": -0.579, "energy_above_hull_meV_per_atom": 25, "cohesive_energy_eV_per_atom": 5.42, "band_gap_eV": 0.0, "states_at_fermi_level_per_eV_per_atom": 0.76, "unenhanced_sommerfeld_coefficient_mJ_per_K2_per_mol_of_atoms": 1.8, "density_g_per_cm3": 8.21, "volume_Å3_per_atom": 28.99, "magnetic_order": "none", "formation_energy_with_spin_orbit_eV_per_atom": -0.56, "band_gap_with_spin_orbit_eV": 0.0, "states_at_fermi_level_with_spin_orbit_per_eV_per_atom": 0.75, "dimensions_of_bonding": 3, "is_polar": false, "nearest_neighbours_Å": {"Ir–Cu": 2.59, "La–Ir": 2.88}, "neighbours": {"La1": "3 Ir (2 at 2.91 and 1 at 2.93 Å), 1 Cu at 3.26 Å and 5 La (2 at 3.68, 1 at 3.73 and 2 at 3.94 Å)", "La2": "3 Ir (2 at 2.88 and 1 at 3.06 Å), 2 Cu at 3.11 Å and 7 La at 3.73 to 4.11 Å", "Ir": "1 Cu at 2.59 Å and 6 La at 2.88 to 3.06 Å", "Cu": "2 Ir at 2.59 Å (180° apart) and 6 La (4 at 3.11 and 2 at 3.26 Å)"}, "lowest_mixture_of_other_formulas": [{"formula": "La5Ir3", "space_group": "P4/ncc", "share_of_atoms": 0.571, "formation_energy_eV_per_atom": -0.729, "structure_is_from": "the Materials Project"}, {"formula": "LaCu2", "space_group": "P6/mmm", "share_of_atoms": 0.214, "formation_energy_eV_per_atom": -0.195, "structure_is_from": "the Materials Project"}, {"formula": "La2Ir", "space_group": "Pnma", "share_of_atoms": 0.214, "formation_energy_eV_per_atom": -0.685, "structure_is_from": "Alexandria"}], "energy_above_that_mixture_meV_per_atom": 25}, "structure": {"cell": {"a": 14.047, "b": 4.388, "c": 7.562, "beta": 119.48}, "sites": [["La", "4i", 0.1553, 0, 0.7918], ["La", "4i", 0.3827, 0, 0.6712], ["Ir", "4i", 0.2114, 0, 0.2199], ["Cu", "2a", 0, 0, 0]], "relaxed_in": "r²SCAN", "before_relaxation": {"source": "a calculated one from the Alexandria database", "space_group": "C2/m", "cell": {"a": 14.172, "b": 4.399, "c": 7.597, "beta": 119.97}, "sites": [["La", "4i", 0.1511, 0, 0.7908], ["La", "4i", 0.3794, 0, 0.6707], ["Ir", "4i", 0.2159, 0, 0.2222], ["Cu", "2a", 0, 0, 0]]}}, "notes_on_the_results": {"notes": ["The relaxed crystal is itself among the listed phases, one from Alexandria.", "No lower state came from starting with parallel or opposed spins. The first, coarse run had moments, which died in the relaxation."]}, "run_times": {"relaxation_and_ground_state": ["The learned potential PET-MAD, first guess at the structure, which DFT may not use (7 atoms): 15 s on 4 vCPUs (Intel Xeon).", "Our DFT code, r²SCAN single point, 16 runs (7 atoms): from 9 s (192 k-points, light settings) to 43 s (200 k-points, spin-polarised, light settings) on 4 vCPUs (AMD EPYC), summing to 6.6 min.", "Our DFT code, r²SCAN single point, 3 runs: from 10 s (7 atoms, 480 k-points) to 34 s (14 atoms, 120 k-points, spin-polarised, light settings) on 16 vCPUs, summing to 59 s.", "Our DFT code, r²SCAN relaxation, 2 runs (7 atoms, 200 k-points, spin-polarised, 7 steps): 27 to 34 s each on 16 vCPUs.", "Our DFT code, r²SCAN single point with band energies (7 atoms, 240 k-points, bands at 335 k-points): 21 s on 16 vCPUs (Intel Xeon).", "Our DFT code, r²SCAN single point with density of states (7 atoms, 108 k-points, 864-point k-mesh for the density of states): 10 s on 16 vCPUs (Intel Xeon).", "Our DFT code, r²SCAN+SOC single point with density of states (7 atoms, 108 k-points, 864-point k-mesh for the density of states): 33 s on 16 vCPUs (AMD EPYC).", "Together these used 76 vCPU-minutes."]}}